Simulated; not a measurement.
{"formula": "ScCoGa2", "space_group": "Pnma", "property": "plasma frequency and Fermi velocity", "method": {"name": "r²SCAN", "program": "The DFT code and BoltzTraP2 26.3.1", "known_error": "In our tests on 28 metals, its plasma frequencies missed the measured ones by 13% in the median and were mostly too high, most of all in the magnets Fe and FeSn, at 1.7 and 2.6 times the measured."}, "notes": ["BoltzTraP2 interpolated the bands from 384 irreducible k-points. The sums over the Fermi surface are at 300 K, without spin–orbit coupling. The plasma frequency is Drude's, unscreened. All electrons are taken to have one mean free path λ, which isn't calculated. Correlations that make electrons heavier are left out.", "The remaining notes are on the crystal's structure and ground state.", "r²SCAN puts the magnetic metals Cr, Fe and Co too low in energy beside many of their compounds, so one that has been made can seem unstable, most of all where that element is among its competing phases."], "caution": "The crystal's structure or ground state is in some doubt; see the notes after the results.", "values": {"plasma_frequency_eV": 3.33, "rms_fermi_velocity_1e5_m_per_s": 3.34, "resistivity_times_mean_free_path_1e-16_ohm_m2": 15.6, "lowest_plasma_frequency_eV": 1.78, "highest_plasma_frequency_eV": 4.25, "resistivity_times_mean_free_path_along_best_axis_1e-16_ohm_m2": 9.08, "resistivity_times_mean_free_path_along_worst_axis_1e-16_ohm_m2": 46.3}, "structure": {"cell": {"a": 7.205, "b": 6.59, "c": 5.169}, "sites": [["Sc", "4c", 0.0384, 0.25, 0.1086], ["Co", "4c", 0.3876, 0.25, 0.8662], ["Ga", "8d", 0.1745, 0.0515, 0.6092]], "relaxed_in": "r²SCAN", "starting_structure": "a calculated one from the Alexandria database"}, "ground_state": {"method": "r²SCAN", "program": "dft", "energy_above_hull_meV_per_atom": 43, "magnetic_order": "none"}, "notes_on_the_results": {"notes": ["The plasma frequency is 4.25 eV along c, 3.47 along a and 1.78 along b, with a root mean square of 3.33. On their own k-mesh, these sums have 0.59 states per eV and atom at the Fermi level.", "The resistivity times λ is 9.08 × 10⁻¹⁶ Ω m² along c, 16.5 along a and 46.3 along b, with a harmonic mean of 15.6.", "The remaining notes are on the crystal's structure and ground state.", "Another structure of this formula, one built by analogy with a form of ScNiGa₂, in space group Cmcm, lies 18 meV per atom below the crystal."]}, "run_times": {"this_property": ["r²SCAN single point with band energies, 5 runs (16 atoms, 200 k-points): from 19 s (bands at 63 k-points) to 52 s (bands at 384 k-points) on 16 vCPUs (Intel Xeon), summing to 3.3 min.", "BoltzTraP2, band interpolation and Boltzmann transport, 3 runs (16 atoms, 8 bands): from 2 s (156 irreducible k-points) to 4 s (384 irreducible k-points) on 4 vCPUs (AMD EPYC), summing to 9 s.", "Together these used 53 vCPU-minutes."]}}